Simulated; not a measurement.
{"material": "P6₃/mmc NbSe₂(0001) on P6/mmm LaZn₅(0001)", "family": "joints between two conductors", "design": {"substrate": "LaZn5", "film": "NbSe2", "fit": 1}, "method": "One abrupt interface between two stoichiometric slabs in vacuum, at 0 K, with the film strained to the substrate. Indices are on the axes of each space group's standard setting. Each crystal was relaxed beforehand in r²SCAN+rVV10 in VASP. The learned potential PET-MAD ranked its faces and endings, and with D3 chose the arrangement, and but for magnetic metals and some other magnets set the film's thinning and inner displacements and each slab's far face, which DFT holds as they are. r²SCAN+rVV10 in our DFT code (PAW, 480 eV, dipole correction) relaxed up to 6 Å on each side of the interface, and the same atoms of each slab alone, for up to three pairs of endings. The values are those of the pair with the highest work of separation less the cost of its two cuts, which is the potential's less what the bare slabs gain in DFT.", "check_against_measurements": {"summary": "The works were compared with published values for 30 pairs. The 6 pairs of solid elements, whose values rest on estimated surface energies, were 0.27 J/m² off (root mean square), but the 24 of a metal on a carbide, nitride or boride, mostly measured as liquid drops and then raised by 28% (the median by which the solid metals' calculated surface energies exceed their liquids' measured surface tensions), were 1.3 J/m² too high on average, and their differences hardly beat predicting none (1.15 against 1.26 J/m²). The work functions of 41 faces, nearly all of elements, were 0.31 eV off, and 0.11 eV too low on average. Works between other compounds, and the distance, are unchecked. About a fifth of the library was added after this comparison: most of its magnets, ordered alloys and semimetals, every crystal of over 24 atoms, and those with Pr, Nd or a noble gas.", "properties": {"work of separation": {"bar": "missed, with an error in a change of 1.18 J/m², against a bar of 0.45 and 1.44 for predicting no change", "least_change_taken_as_resolved": "1.45 J/m²"}, "contact potential": {"bar": "missed, with an error in a change of 0.41 eV, against a bar of 0.30 and 0.82 for predicting no change", "least_change_taken_as_resolved": "0.45 eV"}}}, "warnings": ["Nothing tests how far the two crystals would react in time, or whether this interface could be grown. Other faces, endings or oxygen contents can give very different values."], "substrate": {"formula": "LaZn5", "space_group": "P6/mmm", "lattice_lengths_A": [5.41, 5.41, 4.183], "face": "(0001)", "cells_in_the_ending": 1, "outer_planes_before_relaxing": "LaZn₂, Zn₃ at 2.1 Å", "on_the_relaxed_bare_face": "each element's outermost atom lies at a depth of 0.0 Å for Zn and 0.1 Å for La", "bare_work_function_eV": 3.78}, "film": {"formula": "NbSe2", "space_group": "P6_3/mmc", "lattice_lengths_A": [3.467, 3.467, 12.687], "face": "(0001)", "cells_in_the_ending": 1, "outer_planes_before_relaxing": "Se, Nb at 1.7 Å", "on_the_relaxed_bare_face": "each element's outermost atom lies at a depth of 0.0 Å for Se and 1.7 Å for Nb", "note": "The lattice lengths are the unstrained crystal's, and the bare levels the strained film's.", "bare_work_function_eV": 5.84}, "fit": "7 cells of NbSe₂(0001) on 3 of LaZn₅(0001), with [1-540] along [1-100], in 76.0 Å² and 96 atoms; the film is strained by +2.2% and +2.2% in the plane and −1.2% along its normal", "values": {"work_of_separation_J_per_m2": 1.49, "shortest_distance_across_A": 2.48, "contact_potential_eV": 2.06}, "standard_errors": {}, "definitions": {"work_of_separation_J_per_m2": "The energy to part the interface into two relaxed slabs, with the film still strained.", "shortest_distance_across_A": "The shortest distance between an atom of the substrate and one of the film.", "contact_potential_eV": "The film's work function less the substrate's, on the bare faces that join."}, "search": ["the learned potential PET-MAD, with D3's dispersion, relaxed 32 placings of 2 pairs of endings, and has a work of separation of 1.67 J/m² for this one", "LaZn₅ ends, before relaxing and in one cell of its face, in LaZn₂, Zn₃ at 2.1 Å", "NbSe₂ ends, before relaxing and in one cell of its face, in Se, Nb at 1.7 Å"], "other_endings": ["in the same DFT with LaZn₅ ending in Zn₃, LaZn₂ at 2.1 Å, which ranks 0.25 J/m² behind: contact potential +1.16 eV and work of separation 1.22 J/m², with a bare work function of 4.68 eV for LaZn₅ and Se–Zn nearest across (its joined cell's furthest atom, of Zn, moved 0.17 Å)"], "bonding": "shortest distance across 2.48 Å (Se–Zn, the film's atom first); contacts within 1.17 times their covalent radii and 0.7 Å of both atoms' shortest: Se–Zn 5.3 per nm² at 2.48–2.67 Å, Se–La 7.9 per nm² at 2.88–3.24 Å", "structure": {"cell_A": [[0.0, 9.37, 0.0], [-8.115, -4.685, 0.0], [0.0, 0.0, 35.84]], "symbols": "Zn Zn Zn La Zn Zn Zn Zn Zn La Zn Zn Zn Zn Zn La Zn Zn Zn Zn Zn La Zn Zn Zn Zn Zn La Zn Zn Zn Zn Zn La Zn Zn Zn Zn Zn La Zn Zn Zn Zn Zn La Zn Zn Zn Zn Zn La Zn Zn Se Nb Se Se Nb Se Se Nb Se Se Nb Se Se Nb Se Se Nb Se Se Nb Se Se Nb Se Se Nb Se Se Nb Se Se Nb Se Se Nb Se Se Nb Se Se Nb Se", "substrate_atoms": 54, "positions_from_the_learned_potential_A": [[-6.77, 2.34, 6.77], [-5.41, 4.68, 6.77], [-4.06, 2.35, 6.77], [-5.41, 0.0, 8.86], [-5.41, 3.12, 8.94], [-2.71, 1.56, 8.94], [-6.76, 2.34, 10.98], [-5.41, 4.68, 10.98], [-4.06, 2.34, 10.98], [-5.41, 0.01, 13.05], [-5.4, 3.12, 13.07], [-2.69, 1.54, 13.05], [-6.8, 2.29, 15.08], [-5.43, 4.75, 15.08], [-3.98, 2.34, 15.08], [-5.37, 0.15, 17.23], [-5.41, 3.12, 16.96], [-2.55, 1.53, 17.16], [-1.36, 2.34, 6.77], [-0.0, 4.68, 6.77], [-6.76, -2.34, 6.77], [-8.11, -4.68, 8.86], [-8.11, -1.56, 8.94], [-5.41, -3.12, 8.94], [-1.35, 2.34, 10.98], [-8.11, -0.0, 10.98], [-6.76, -2.34, 10.98], [-8.11, 4.68, 13.05], [-8.11, -1.56, 13.04], [-5.4, -3.1, 13.05], [-1.32, 2.35, 15.12], [-8.11, -0.03, 15.13], [-6.78, -2.33, 15.12], [-8.0, 4.58, 17.23], [-0.0, 3.12, 17.23], [-5.46, -2.97, 17.16], [-4.06, 7.02, 6.77], [-2.7, -0.0, 6.77], [-1.35, 7.03, 6.77], [-2.7, 4.69, 8.86], [-2.7, 7.81, 8.94], [-0.0, 6.25, 8.94], [-4.06, 7.03, 10.98], [-2.7, -0.0, 10.98], [-1.35, 7.03, 10.98], [-2.71, 4.69, 13.05], [-2.71, -1.56, 13.06], [-0.03, 6.24, 13.05], [-4.05, -2.32, 15.16], [-2.68, -0.01, 15.15], [-1.37, 7.01, 15.16], [-2.85, 4.65, 17.24], [-2.7, -1.56, 17.16], [-0.09, 6.13, 17.15], [-1.92, 2.44, 29.07], [-3.46, 3.78, 27.43], [-1.91, 2.45, 25.81], [-3.87, 1.8, 22.85], [-3.48, 3.78, 21.2], [-3.79, 1.77, 19.5], [-4.23, -0.24, 29.07], [-5.78, 1.11, 27.43], [-4.23, -0.23, 25.81], [-6.11, -0.86, 22.92], [-5.76, 1.12, 21.2], [-6.22, -0.99, 19.73], [-0.76, 8.47, 29.07], [-2.3, 0.44, 27.43], [-0.76, 8.47, 25.81], [-2.68, 7.79, 22.9], [-2.32, 0.44, 21.3], [-2.68, 7.79, 19.64], [-6.55, -2.91, 29.07], [-8.1, -1.57, 27.43], [-6.55, -2.91, 25.81], [-0.35, 1.03, 22.92], [-8.09, -1.58, 21.42], [-0.4, 1.2, 19.73], [-3.08, 5.79, 29.07], [-4.62, -2.24, 27.43], [-3.07, 5.79, 25.81], [-5.02, 5.07, 22.85], [-4.61, -2.27, 21.31], [-5.03, 5.16, 19.5], [-7.71, 0.43, 29.07], [-1.14, 6.46, 27.43], [-7.71, 0.44, 25.81], [-1.59, 4.46, 22.92], [-1.11, 6.47, 21.3], [-1.42, 4.43, 19.73], [-5.39, 3.11, 29.07], [-6.94, 4.45, 27.43], [-5.39, 3.12, 25.81], [-7.28, 2.44, 22.85], [-6.92, 4.42, 21.2], [-7.34, 2.39, 19.49]], "relaxed_positions_A": [[-6.77, 2.34, 6.77], [-5.41, 4.68, 6.77], [-4.06, 2.35, 6.77], [-5.41, 0.0, 8.86], [-5.41, 3.12, 8.94], [-2.71, 1.56, 8.94], [-6.76, 2.34, 10.98], [-5.41, 4.68, 10.98], [-4.06, 2.34, 10.98], [-5.41, 0.0, 13.08], [-5.39, 3.11, 13.09], [-2.7, 1.55, 13.05], [-6.82, 2.29, 15.07], [-5.43, 4.77, 15.07], [-3.97, 2.32, 15.08], [-5.4, 0.17, 17.21], [-5.41, 3.13, 16.91], [-2.56, 1.5, 17.17], [-1.36, 2.34, 6.77], [0.0, 4.68, 6.77], [-6.76, -2.34, 6.77], [-8.11, -4.68, 8.86], [-8.11, -1.56, 8.94], [-5.41, -3.12, 8.94], [-1.35, 2.34, 10.98], [-8.11, -0.0, 10.98], [-6.76, -2.34, 10.98], [-8.11, 4.68, 13.06], [-8.1, -1.57, 13.05], [-5.42, -3.09, 13.05], [-1.33, 2.35, 15.12], [-8.1, -0.02, 15.13], [-6.77, -2.33, 15.13], [-7.98, 4.59, 17.2], [-0.0, 3.12, 17.23], [-5.42, -2.96, 17.17], [-4.06, 7.02, 6.77], [-2.7, -0.0, 6.77], [-1.35, 7.03, 6.77], [-2.7, 4.69, 8.86], [-2.7, 7.81, 8.94], [-0.0, 6.25, 8.94], [-4.06, 7.03, 10.98], [-2.7, -0.0, 10.98], [-1.35, 7.03, 10.98], [-2.71, 4.68, 13.07], [-2.68, -1.57, 13.07], [-0.04, 6.25, 13.05], [-4.05, -2.32, 15.13], [-2.68, -0.01, 15.14], [-1.37, 7.02, 15.14], [-2.85, 4.62, 17.2], [-2.7, -1.57, 17.17], [-0.13, 6.15, 17.16], [-1.93, 2.47, 29.13], [-3.48, 3.81, 27.49], [-1.93, 2.47, 25.87], [-3.87, 1.8, 22.84], [-3.48, 3.77, 21.2], [-3.78, 1.75, 19.5], [-4.25, -0.21, 29.13], [-5.8, 1.13, 27.49], [-4.25, -0.2, 25.87], [-6.13, -0.86, 22.92], [-5.77, 1.12, 21.21], [-6.22, -0.99, 19.72], [-0.78, 8.49, 29.13], [-2.32, 0.46, 27.49], [-0.77, 8.5, 25.87], [-2.69, 7.8, 22.89], [-2.31, 0.44, 21.3], [-2.69, 7.8, 19.65], [-6.57, -2.88, 29.13], [-8.11, -1.54, 27.49], [-6.57, -2.88, 25.87], [-0.35, 1.05, 22.92], [-8.1, -1.58, 21.41], [-0.41, 1.19, 19.72], [-3.09, 5.82, 29.13], [-4.64, -2.21, 27.49], [-3.09, 5.82, 25.87], [-5.03, 5.09, 22.83], [-4.62, -2.26, 21.3], [-5.03, 5.18, 19.5], [-7.73, 0.46, 29.13], [-1.16, 6.49, 27.49], [-7.73, 0.47, 25.87], [-1.59, 4.46, 22.92], [-1.14, 6.46, 21.29], [-1.44, 4.43, 19.71], [-5.41, 3.14, 29.13], [-6.96, 4.48, 27.49], [-5.41, 3.14, 25.87], [-7.3, 2.44, 22.83], [-6.93, 4.42, 21.2], [-7.37, 2.38, 19.5]], "largest_force_eV_per_A": 0.043}, "run_times": ["structure search with the learned potential PET-MAD and D3 (96 atoms): 139 s on 16 vCPUs (AMD EPYC).", "r²SCAN+rVV10 relaxation of a slab in our DFT code, 5 runs (42 to 96 atoms): 40 to 185 s each on 16 vCPUs (AMD EPYC).", "r²SCAN+rVV10 single point of a slab in our DFT code, 5 runs (42 to 96 atoms): 38 to 195 s each on 16 vCPUs (AMD EPYC, Intel Xeon)."]}